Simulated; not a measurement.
{"formula": "K4V2O7", "space_group": "C2/m", "property": "refractive index and optical absorption", "method": {"name": "r²SCAN by independent particles, moved to HSE06's gap, without excitons, local fields, phonons or spin–orbit coupling", "program": "dft", "known_error": "In our tests on 54 crystals with direct gaps over 1.2 eV, it missed the refractive index measured below the gap by 3% on average, while Abbe numbers were about a quarter too high, and absorption near the edge was often only half the measured."}, "notes": ["The onsets share the error of HSE06's gap. In our tests on 35 oxides of early transition metals to which it gave over 4 eV, HSE06's gap was always wider than the measured one, mostly an edge of absorption, by 1.0 eV on average.", "The remaining notes are on the crystal's structure and ground state.", "In a chromate or an alkali metal's vanadate, the gap in r²SCAN can be too wide, as four were by 15 to 23% in our tests."], "values": {"refractive_index_at_long_wavelengths": 1.75, "electronic_permittivity": 3.08, "refractive_index_at_589_nm": 1.79, "refractive_index_at_589_nm_by_polarisation": {"at 39° from c": 1.72, "along b": 1.82, "at 27° from a": 1.83}, "birefringence_at_long_wavelengths": 0.107, "birefringence_at_589_nm": 0.112, "abbe_number": 29, "onset_of_direct_absorption_at_1_per_μm_eV": 5.12, "onset_above_band_gap_eV": 0.05, "onset_of_direct_absorption_at_10_per_μm_eV": 5.3, "direct_absorption_at_589_nm_per_μm": 0, "efficiency_of_an_ideal_solar_cell_0.5_μm_thick_by_direct_absorption_percent": 0.0}, "structure": {"cell": {"a": 10.324, "b": 6.2, "c": 7.211, "beta": 102.11}, "sites": [["K", "2a", 0, 0, 0], ["K", "2c", 0, 0, 0.5], ["K", "4i", 0.3236, 0, 0.3011], ["V", "4i", 0.3624, 0, 0.7975], ["O", "2b", 0, 0.5, 0], ["O", "4i", 0.2139, 0, 0.8587], ["O", "8j", 0.1198, 0.2781, 0.3289]], "relaxed_in": "r²SCAN", "starting_structure": "a calculated one from the Materials Project"}, "ground_state": {"method": "r²SCAN", "program": "dft", "energy_above_hull_meV_per_atom": 0, "magnetic_order": "none"}, "notes_on_the_results": {"notes": ["Every transition is moved up by 1.21 eV, which makes the least direct gap 5.11 eV, as in HSE06. The band gap in HSE06 is 5.07 eV, and without phonons nothing is absorbed between the two.", "The transition across r²SCAN's least direct gap, at Γ, is weak: its Kane energy 2|p|²/m is 0.54 eV, as a mean over polarisations. The first transition at that point whose mean Kane energy is 1 eV or more lies 2.26 eV higher.", "Some polarisation reaches 1 per μm at 5.11 eV, and at 5.27 eV all of them do, a spread of 0.16 eV. The first polarisation lies at 12° from c and the last at 28° from a, 86° apart.", "Up to 12 eV, the mean ε₂, smoothed, has 6 peaks, of which the lowest in energy and the most prominent are 4.3 at 5.6 eV, 3.9 at 6.6 eV, 5.3 at 8.4 eV and 5.1 at 9.9 eV."]}, "run_times": {"this_property": ["HSE06 single point with band energies (13 atoms, 3×3×3 k-mesh, bands at 6 k-points): 20 s on 16 vCPUs (AMD EPYC).", "r²SCAN single point with independent-particle optics, 2 runs (13 atoms, 72 k-points): 14 s (1 k-point for the optics, 36 empty bands) and 3.4 min (56 empty bands) on 4 vCPUs (AMD EPYC).", "Together these used 20 vCPU-minutes."]}}